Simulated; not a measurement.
{"formula": "Bi2CoFeO6", "space_group": "P4mm", "property": "orbital make-up of the electronic states", "method": {"name": "r²SCAN+U (U = 2.3 eV on Co and 2.5 eV on Fe), with Löwdin's projections of the states", "program": "our DFT code", "known_error": "In our tests on eleven compounds of Cr to Ni, VASP's U, which acts on other orbitals than our DFT code's, gave the d states 1 to 9 points more of the valence edge, in one made the lowest empty state another band's, and moved the d states' centre up by up to 0.4 eV and the anion's p down by up to 0.6 in the five where those were compared, while another choice of orbitals often changes a share by 10 to 60% of itself."}, "notes": ["Our DFT code projects the states on free atoms' orbitals, made orthogonal by Löwdin's method, and our own script averages over energy, so counts and shares are approximate.", "A shell's centre is the mean energy of the middle 80% of its filled states, over all its element's atoms, and its marks are the means around their 10% and 90% points. Its count includes its share of the bonds, so a formally empty shell has one too.", "What a shell has below the lowest energy that is counted, as in the 2s bands of N, O and F, is left out, so its count can be short.", "Energies are from the valence-band top, and states are counted down to −12 eV, or −17 for Bi 6s. A shell may have gaps between its marks, so its centre is a mean and needn't be a level. Weight in a distant band can pull a mark far out, and the centre too.", "The U lowers the filled states of the shell that it acts on and raises the empty ones, so these figures depend on its size.", "The shares of the highest filled and the lowest empty state are means over any states that are degenerate with them. Those within 0.3 eV can differ, since a flatter band nearby can outweigh that state.", "The rest of the states lies in shells that aren't named, such as most elements' outer s, or in no orbital, as between the atoms. Most metals' empty p shells aren't projected on, so their neighbours' counts and shares take in part of that weight.", "These states are calculated without spin–orbit coupling, which would split Bi 6p.", "The remaining notes are on the crystal's structure and ground state.", "In our tests on oxides, the gap in r²SCAN with a U missed measured ones by 0.5 eV on average, and was about as often too wide as too narrow.", "With spin–orbit coupling a gap in r²SCAN+U is usually too narrow, so it needn't be nearer the real one than the gap without.", "r²SCAN+U can choose the wrong magnetic order, or give one to a crystal that really has none."], "caution": "The crystal's structure or ground state is in some doubt; see the notes after the results.", "values": {"filled_shells": {"Bi 6s": {"electrons_per_atom": 1.8, "centre_eV": -8.66, "lower_mark_eV": -10.2, "upper_mark_eV": -1.8}, "Bi 6p": {"electrons_per_atom": 1.3, "centre_eV": -3.73, "lower_mark_eV": -6.0, "upper_mark_eV": -1.5}, "Co 3d": {"electrons_per_atom": 6.9, "centre_eV": -4.33, "lower_mark_eV": -6.5, "upper_mark_eV": -1.1}, "Fe 3d": {"electrons_per_atom": 5.7, "centre_eV": -5.34, "lower_mark_eV": -6.8, "upper_mark_eV": -1.5}, "O 2p": {"electrons_per_atom": 5.1, "centre_eV": -2.9, "lower_mark_eV": -6.1, "upper_mark_eV": -0.8}}, "shares_within_0.3_eV_of_the_valence_band_top_percent": {"O 2p": 74, "Bi 6s": 10, "Co 3d": 8, "Fe 3d": 4, "Bi 6p": 3, "the rest": 2}, "shares_within_0.3_eV_of_the_conduction_band_bottom_percent": {"Co 3d": 71, "O 2p": 21, "Bi 6p": 3, "Fe 3d": 1, "the rest": 3}, "shares_of_the_highest_filled_state_percent": {"O 2p": 76, "Bi 6s": 16, "Fe 3d": 4, "Bi 6p": 2, "the rest": 1}, "shares_of_the_lowest_empty_state_percent": {"Bi 6p": 47, "Co 3d": 24, "O 2p": 12, "Fe 3d": 1, "Bi 6s": 1, "the rest": 14}}, "structure": {"cell": {"a": 3.721, "c": 9.536}, "sites": [["Bi", "1a", 0, 0, 0], ["Bi", "1a", 0, 0, 0.4936], ["Co", "1b", 0.5, 0.5, 0.2123], ["Fe", "1b", 0.5, 0.5, 0.7105], ["O", "1b", 0.5, 0.5, 0.3971], ["O", "1b", 0.5, 0.5, 0.9004], ["O", "2c", 0.5, 0, 0.1383], ["O", "2c", 0.5, 0, 0.6327]], "relaxed_in": "r²SCAN+U (U = 2.3 eV on Co and 2.5 eV on Fe)", "starting_structure": "a calculated one from the Materials Project"}, "ground_state": {"method": "r²SCAN+U", "program": "our DFT code", "energy_above_hull_meV_per_atom": 34, "magnetic_order": "antiferromagnetic"}, "notes_on_the_results": {"notes": ["The remaining notes are on the crystal's structure and ground state.", "The electrons with a U may settle in several states, and this is the lowest that a search found in this cell."]}, "run_times": {"this_property": ["Our DFT code, r²SCAN+U single point with density of states (20 atoms, 75 k-points, 726-point k-mesh for the density of states, spin-polarised): 50 s on 16 vCPUs (AMD EPYC)."]}}